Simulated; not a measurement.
{"formula": "CaAg6Al6", "space_group": "Immm", "property": "plasma frequency and Fermi velocity", "method": {"name": "r²SCAN", "program": "The DFT code and BoltzTraP2 26.3.1", "known_error": "In our tests on 28 metals, its plasma frequencies missed the measured ones by 13% in the median and were mostly too high, most of all in the magnets Fe and FeSn, at 1.7 and 2.6 times the measured."}, "notes": ["BoltzTraP2 interpolated the bands from 1106 irreducible k-points. The sums over the Fermi surface are at 300 K, without spin–orbit coupling. The plasma frequency is Drude's, unscreened. All electrons are taken to have one mean free path λ, which isn't calculated. Correlations that make electrons heavier are left out."], "structure": {"cell": {"a": 5.373, "b": 9.054, "c": 9.379}, "sites": [["Ca", "2a", 0, 0, 0], ["Ag", "4g", 0, 0.3385, 0], ["Ag", "4i", 0, 0, 0.346], ["Ag", "4j", 0.5, 0, 0.194], ["Al", "4h", 0, 0.2676, 0.5], ["Al", "8k", 0.25, 0.25, 0.25]], "relaxed_in": "r²SCAN", "starting_structure": "a calculated one from the Alexandria database"}, "values": {"plasma_frequency_eV": 4.67, "rms_fermi_velocity_1e5_m_per_s": 8.17, "resistivity_times_mean_free_path_1e-16_ohm_m2": 19.3, "lowest_plasma_frequency_eV": 4.54, "highest_plasma_frequency_eV": 4.77, "resistivity_times_mean_free_path_along_best_axis_1e-16_ohm_m2": 18.9, "resistivity_times_mean_free_path_along_worst_axis_1e-16_ohm_m2": 20.2}, "ground_state": {"method": "r²SCAN", "program": "dft", "energy_above_hull_meV_per_atom": 12, "magnetic_order": "none"}, "notes_on_the_results": {"notes": ["The plasma frequency is 4.77 eV along b, 4.70 along c and 4.54 along a, with a root mean square of 4.67. On their own k-mesh, these sums have 0.22 states per eV and atom at the Fermi level.", "The resistivity times λ is 18.9 × 10⁻¹⁶ Ω m² along b, 18.9 along c and 20.2 along a, with a harmonic mean of 19.3."]}, "run_times": {"this_property": ["r²SCAN single point with band energies, 5 runs (13 atoms, 180 k-points): from 9 s (bands at 59 k-points) to 22 s (bands at 390 k-points) on 16 vCPUs (AMD EPYC), summing to 85 s.", "BoltzTraP2, band interpolation and Boltzmann transport, 4 runs (13 atoms, 6 bands): from 6 s (59 irreducible k-points) to 10 s (1,106 irreducible k-points) on 4 vCPUs (AMD EPYC), summing to 30 s.", "r²SCAN single point with band energies, 3 runs (13 atoms, 180 k-points): from 18 s to 25 s (both of those: bands at 553 k-points) on 16 vCPUs (AMD EPYC), summing to 65 s.", "Together these used 42 vCPU-minutes."]}}